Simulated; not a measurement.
{"formula": "MnCrTi(PO4)3", "space_group": "R3c", "property": "phonon spectrum", "method": {"name": "harmonic phonons by finite displacements in r²SCAN+U", "program": "The DFT code for the forces and phonopy 4.13 for the interpolation, with our own scripts for the force constants and sums", "known_error": "In our tests of r²SCAN on magnetic insulators, mostly with a U, the highest optical frequency at Γ, without any longitudinal shift, was typically 1% from the measured one and at worst 35% (17 crystals), and the entropy, which lacks the spins' part, up to 22% too low (4)."}, "notes": ["The force constants are from frozen waves at 4 distinct wavevectors, on a superlattice that is at least 17 Å across.", "The LO–TO splitting is from Born charges and ε∞ found by perturbation theory with PBEsol+U, on the crystal as relaxed in PBEsol+U, with a U of 2.8 eV on Cr and 3.9 eV on Mn, so the longitudinal modes and the highest frequency are less sure than the rest.", "The optical frequencies at Γ are without the shift of the longitudinal modes.", "The sums over the modes are given whether or not the crystal survives to each temperature, and leave out anharmonicity, thermal expansion and the spins' part.", "The forces are those of its calculated ferrimagnetic order at 0 K.", "An instability between the calculated wavevectors could be missed, as could a weak one to a uniform strain.", "The Debye temperature is that of a Debye spectrum with the same mean frequency, and can lie far from the usual one, which rests on the sound waves.", "The dispersion's lines are in the reciprocal axes of the conventional cell, and run from Γ up to the wave that doubles the primitive cell. A point with * is interpolated, which is least sure for the lowest branches, and can make a real mode imaginary. At ζ = 0 the longitudinal modes have their shift for that direction. Only the lowest and the highest modes are listed, and … stands for the rest.", "Wavevectors q are in the reciprocal axes of the conventional cell.", "The remaining notes are on the crystal's structure and ground state.", "In our tests on oxides, the gap in r²SCAN with a U missed measured ones by 0.5 eV on average, and was about as often too wide as too narrow.", "r²SCAN+U can choose the wrong magnetic order, or give one to a crystal that really has none."], "caution": "The crystal's structure or ground state is in some doubt; see the notes after the results.", "structure": {"cell": {"a": 8.532, "c": 20.923}, "sites": [["Mn", "6a", 0, 0, 0.0009], ["Cr", "6a", 0, 0, 0.1414], ["Ti", "6a", 0, 0, 0.3543], ["P", "18b", 0.0002, 0.2917, 0.248], ["O", "18b", 0.0002, 0.1943, 0.1883], ["O", "18b", 0.0238, 0.1857, 0.9207], ["O", "18b", 0.1444, 0.4774, 0.9755], ["O", "18b", 0.1666, 0.4828, 0.2449]], "relaxed_in": "r²SCAN+U (U = 1.7 eV on Mn, 1 eV on Cr and 1.4 eV on Ti)", "starting_structure": "a calculated one from the Materials Project"}, "values": {"has_imaginary_modes": false, "highest_frequency_cm-1": 1268, "optical_frequencies_at_gamma_cm-1": [86, 96, 96, 104, 104, 114, 114, 123, 123, 134, 141, 161, 161, 181, 181, 181, 181, 187, 203, 203, 206, 216, 216, 221, 236, 236, 241, 241, 244, 252, 264, 264, 271, 271, 271, 282, 285, 285, 299, 319, 338, 338, 345, 345, 363, 363, 375, 375, 378, 380, 390, 392, 392, 433, 435, 442, 442, 444, 444, 458, 458, 479, 481, 531, 531, 534, 534, 542, 544, 554, 554, 557, 564, 564, 579, 639, 661, 661, 675, 675, 702, 927, 927, 935, 935, 973, 989, 989, 1001, 1001, 1016, 1016, 1025, 1025, 1025, 1053, 1081, 1090, 1146, 1146, 1151, 1151, 1156, 1208, 1245], "highest_longitudinal_frequency_at_gamma_cm-1": 1268, "frequencies_at_zone_boundary_cm-1": {"q = (1/2, 0, 1/2)": [70, 70, 93, 93, 95, 95, 109, 109, 114, 114, 124, 124, 140, 140, 159, 159, 172, 172, 187, 187, 194, 194, 198, 198, 211, 211, 216, 216, 237, 237, 248, 248, 254, 254, 264, 264, 274, 274, 284, 284, 305, 305, 338, 338, 346, 346, 352, 352, 364, 364, 376, 376, 382, 382, 412, 412, 435, 435, 444, 444, 448, 448, 461, 461, 480, 480, 532, 532, 542, 542, 548, 548, 554, 554, 565, 565, 571, 571, 655, 655, 669, 669, 685, 685, 929, 929, 948, 948, 976, 976, 1002, 1002, 1015, 1015, 1022, 1022, 1036, 1036, 1074, 1074, 1118, 1118, 1148, 1148, 1183, 1183, 1238, 1238], "q = (0, 1/2, 1)": [77, 89, 92, 94, 96, 102, 106, 108, 116, 117, 122, 128, 131, 133, 136, 145, 159, 164, 166, 174, 183, 192, 201, 208, 217, 220, 221, 234, 237, 239, 242, 248, 255, 259, 271, 275, 276, 278, 291, 296, 317, 319, 329, 333, 336, 341, 345, 354, 358, 363, 371, 375, 385, 388, 397, 411, 423, 433, 434, 445, 446, 455, 458, 470, 473, 486, 525, 530, 534, 542, 548, 553, 554, 556, 559, 562, 571, 585, 654, 664, 667, 674, 678, 687, 926, 935, 938, 952, 969, 986, 1001, 1003, 1013, 1013, 1019, 1025, 1030, 1034, 1065, 1071, 1114, 1129, 1148, 1150, 1162, 1182, 1241, 1253], "q = (0, 0, 3/2)": [84, 84, 84, 84, 109, 109, 109, 109, 112, 112, 131, 131, 131, 131, 142, 142, 186, 186, 191, 191, 191, 191, 191, 191, 221, 221, 228, 228, 228, 228, 256, 256, 256, 256, 259, 259, 276, 276, 276, 276, 298, 298, 327, 327, 348, 348, 348, 348, 362, 362, 362, 362, 410, 410, 410, 410, 427, 427, 448, 448, 450, 450, 450, 450, 494, 494, 539, 539, 539, 539, 545, 545, 565, 565, 565, 565, 570, 570, 665, 665, 665, 665, 685, 685, 929, 929, 929, 929, 996, 996, 996, 996, 1013, 1013, 1021, 1021, 1021, 1021, 1062, 1062, 1142, 1142, 1149, 1149, 1149, 1149, 1260, 1260]}, "dispersion_cm-1": {"(ζ, 0, 0)": {"ζ = 0": [0, 0, 0, 86, 96, 96, 104, 104, 114, 115, 123, 130, 134, 141, 161, 162, 181, 181, 181, 182, "…", 1151, 1156, 1206, 1208, 1245], "ζ = 3/4*": [74, 83, 92, 94, 97, 101, 107, 107, 111, 114, 127, 130, 134, 140, 147, "…", 1149, 1161, 1172, 1247, 1256], "ζ = 3/2": [77, 89, 92, 94, 96, 102, 106, 108, 116, 117, 122, 128, 131, 133, 136, "…", 1150, 1162, 1182, 1241, 1253]}, "(ζ, ζ, 0)": {"ζ = 0": [0, 0, 0, 86, 96, 96, 104, 104, 114, 115, 123, 130, 134, 141, 161, 162, 181, 181, 181, 182, "…", 1151, 1156, 1206, 1208, 1245], "ζ = 1/3*": [66, 72, 79, 84, 95, 100, 106, 107, 111, 120, 124, 128, 137, 142, 147, "…", 1149, 1173, 1186, 1237, 1246], "ζ = 1/2": [77, 89, 92, 94, 96, 102, 106, 108, 116, 117, 122, 128, 131, 133, 136, "…", 1150, 1162, 1182, 1241, 1253]}, "(0, 0, ζ)": {"ζ = 0": [0, 0, 0, 86, 96, 96, 104, 104, 114, 114, 123, 123, 134, 141, 161, 161, 181, 181, 181, 181, 187, 203, 203, 206, "…", 1146, 1146, 1151, 1151, 1156, 1245, 1268], "ζ = 3/4*": [51, 51, 93, 94, 95, 95, 103, 103, 112, 112, 121, 121, 133, 135, 157, 157, 172, 182, 182, 189, 190, 199, 199, "…", 1147, 1147, 1151, 1151, 1161, 1248, 1267], "ζ = 3/2": [84, 84, 84, 84, 109, 109, 109, 109, 112, 112, 131, 131, 131, 131, 142, 142, 186, 186, 191, 191, 191, 191, 191, 191, 221, 221, 228, 228, 228, 228, 256, 256, 256, 256, 259, 259, 276, 276, 276, 276, 297, 297, 327, 327, "…", 1021, 1021, 1021, 1021, 1062, 1062, 1142, 1142, 1149, 1149, 1149, 1149, 1260, 1260]}}, "density_of_states": {"bin_width_cm-1": 100, "percent_of_modes": [5, 16, 17, 13, 11, 11, 6, 0, 0, 6, 9, 6, 2]}, "mean_frequency_cm-1": 496, "mean_frequency_by_element_cm-1": {"Mn": 158, "Cr": 327, "Ti": 338, "P": 649, "O": 513}, "debye_temperature_of_the_mean_frequency_K": 951, "widest_gap_cm-1": 224, "branch_groups": [{"branches": 66, "range_cm-1": [0, 494], "kinetic_energy_percent": {"O": 67}}, {"branches": 12, "range_cm-1": [524, 585], "kinetic_energy_percent": {"O": 59, "P": 34}}, {"branches": 6, "range_cm-1": [639, 702], "kinetic_energy_percent": {"O": 61, "P": 30}}, {"branches": 4, "range_cm-1": [926, 956], "kinetic_energy_percent": {"O": 63, "P": 37}}, {"branches": 10, "range_cm-1": [966, 1053], "kinetic_energy_percent": {"O": 77, "P": 22}}, {"branches": 10, "range_cm-1": [1062, 1268], "kinetic_energy_percent": {"O": 70, "P": 29}}], "zero_point_energy_meV_per_atom": 92.2, "vibrational_free_energy_meV_per_atom": {"50 K": 92, "100 K": 91, "200 K": 84, "298 K": 71, "600 K": -1, "1000 K": -147}, "vibrational_entropy_J_per_K_mol_atoms": {"50 K": 0.9, "100 K": 3.6, "200 K": 10.0, "298 K": 15.7, "600 K": 29.1, "1000 K": 40.6}, "isochoric_heat_capacity_J_per_K_mol_atoms": {"50 K": 2.1, "100 K": 6.2, "200 K": 12.4, "298 K": 16.2, "600 K": 21.5, "1000 K": 23.5}, "isochoric_specific_heat_at_298_K_J_per_g_K": 0.663, "mean_on_site_force_constant_N_per_m": {"Mn": 107, "Cr": 396, "Ti": 408, "P": 998, "O": 358}, "rms_displacement_along_one_axis_at_298_K_Å": {"Mn": 0.096, "Cr": 0.062, "Ti": 0.064, "P": 0.063, "O": 0.095}, "rms_displacement_along_one_axis_at_0_K_Å": {"Mn": 0.049, "Cr": 0.036, "Ti": 0.038, "P": 0.038, "O": 0.059}, "rms_displacement_by_axis_at_298_K_Å": {"Mn": {"c": 0.067, "perpendicular to c": 0.108}, "Cr": {"c": 0.059, "perpendicular to c": 0.063}, "Ti": {"c": 0.06, "perpendicular to c": 0.066}, "P": {"c": 0.069, "perpendicular to c": 0.06}, "O": {"c": 0.093, "perpendicular to c": 0.096}}}, "ground_state": {"method": "r²SCAN+U", "program": "dft", "energy_above_hull_meV_per_atom": 0, "magnetic_order": "ferrimagnetic", "kind_of_order_is_decided_in_this_method": false}, "notes_on_the_results": {"notes": ["The zone's boundary is listed only where a wave doubles the cell. The softest mode there has 54% of its kinetic energy on O, 17% on Mn and 15% on P. O moves furthest.", "The remaining notes are on the crystal's structure and ground state.", "The magnetic order is undecided, since the lowest states are too close to rank with confidence.", "The gap depends on the order: in r²SCAN+U and on the same k-points, another state, with opposed spins and no net moment, has a gap that is 0.07 eV wider."]}, "run_times": {"this_property": ["r²SCAN+U single point, 165 runs (spin-polarised): from 26 s (36 atoms, 4×4×4 k-mesh) to 6.9 min (72 atoms, 32 k-points) on 16 vCPUs, summing to 5.7 h.", "PBEsol+U single point (36 atoms, 3×3×3 k-mesh, spin-polarised): 34 s on 4 vCPUs (AMD EPYC).", "PBEsol+U single point (36 atoms, 108 k-points, spin-polarised): 15 s on 16 vCPUs (AMD EPYC).", "PBEsol+U relaxation (36 atoms, 3×3×3 k-mesh, spin-polarised, 6 steps): 23 s on 16 vCPUs (AMD EPYC).", "PBEsol+U single point with band energies, 2 runs (36 atoms, 108 k-points, spin-polarised): 39 s (bands at 21 k-points) and 49 s (bands at 35 k-points) on 16 vCPUs (AMD EPYC).", "PBEsol+U DFPT permittivity and Born charges with their ground state (36 atoms, 50 k-points, further k-points of its own for the field's response, spin-polarised): 65 s on 16 vCPUs (AMD EPYC).", "phonopy, phonon spectrum and thermal properties from given force constants (36 atoms): 30 s on 4 vCPUs (Intel Xeon).", "phonopy, phonon density of states from given force constants (36 atoms): 11 s on 4 vCPUs (Intel Xeon).", "phonopy, phonon dispersion from given force constants (36 atoms): 3 s on 4 vCPUs (Intel Xeon).", "Together these used 92 vCPU-hours."]}}